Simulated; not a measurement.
{"formula": "Ba2Pt3CuGe4", "space_group": "P-4m2", "property": "electric field gradients and quadrupole couplings", "method": {"name": "r²SCAN", "program": "dft", "known_error": "These runs use's own PAW data, which differ from the ground state's."}, "notes": ["The gradients are for atoms at rest. Vzz is the tensor's principal value of largest size. A coupling is the size of eQVzz/h, for the isotope's tabulated quadrupole moment Q (Stone, IAEA, INDC(NDS)-0833, 2021). A site's number counts its element's sites in the structure's order.", "Spin–orbit coupling is left out, which can move the gradients at and beside Pt. In our tests it moved some heavy elements' by next to nothing, and Bi's in Bi₂Se₃ by over half."], "caution": "Some of these results are doubtful; see the notes after them.", "structure": {"cell": {"a": 4.526, "c": 10.101}, "sites": [["Ba", "2g", 0, 0.5, 0.2499], ["Pt", "1a", 0, 0, 0], ["Pt", "2g", 0, 0.5, 0.6197], ["Cu", "1b", 0.5, 0.5, 0], ["Ge", "1c", 0.5, 0.5, 0.5], ["Ge", "1d", 0, 0, 0.5], ["Ge", "2g", 0, 0.5, 0.8809]], "relaxed_in": "r²SCAN", "starting_structure": "a calculated one from the Alexandria database"}, "values": {"sites": {"Ba": {"Vzz_1e21_V_per_m2": 2.29, "asymmetry": 0.43, "isotope": "137Ba", "quadrupole_coupling_size_MHz": 13.1, "highest_NQR_line_MHz": 6.74}, "Pt1": {"Vzz_1e21_V_per_m2": 20.6, "asymmetry": 0.0, "Vzz_axis": "along c"}, "Pt2": {"Vzz_1e21_V_per_m2": 1.86, "asymmetry": 0.25, "Vzz_axis": "at right angles to c"}, "Cu": {"Vzz_1e21_V_per_m2": 1.49, "asymmetry": 0.0, "isotope": "63Cu", "quadrupole_coupling_size_MHz": 7.93, "highest_NQR_line_MHz": 3.96}, "Ge1": {"Vzz_1e21_V_per_m2": -7.71, "asymmetry": 0.0, "isotope": "73Ge", "quadrupole_coupling_size_MHz": 36.5, "highest_NQR_line_MHz": 6.09}, "Ge2": {"Vzz_1e21_V_per_m2": -7.49, "asymmetry": 0.0, "isotope": "73Ge", "quadrupole_coupling_size_MHz": 35.5, "highest_NQR_line_MHz": 5.91}, "Ge3": {"Vzz_1e21_V_per_m2": -1.73, "asymmetry": 0.15, "isotope": "73Ge", "quadrupole_coupling_size_MHz": 8.2, "highest_NQR_line_MHz": 1.36}}}, "ground_state": {"method": "r²SCAN", "program": "dft", "energy_above_hull_meV_per_atom": 55, "magnetic_order": "none"}, "notes_on_the_results": {"notes": ["At Pt2, a coarser mesh of k-points changes the gradient by 8%.", "By Löwdin's projections in the DFT code, Pt1's d orbitals hold 9.03 electrons, and dxy + dx²−y² − (dxz + dyz)/2 − dz² is −0.07, with z along the axis of Vzz; Pt2's d orbitals hold 8.96 electrons, and dxy + dx²−y² − (dxz + dyz)/2 − dz² is +0.05, with z along the axis of Vzz. These counts move charge from anions to cations, so they compare only between sites with like neighbours, and to about 0.03 electron. A positive imbalance makes Vzz more positive, but uneven p orbitals, which aren't counted, often outweigh it.", "The gradient at Pt1 and Pt2 is what is left of large parts that cancel.", "At Ba, Cu, Ge1, Ge2 and Ge3, a coarser mesh of k-points may change the gradient by up to a quarter, or by 0.04 × 10²¹ V/m² where it is small.", "We haven't compared a gradient at Pt1 and Pt2 with measurement, so the known error doesn't cover it."]}, "run_times": {"this_property": ["r²SCAN single point with electric field gradients (10 atoms, 1,960 k-points): 1.7 min on 4 vCPUs (Intel Xeon).", "r²SCAN single point with electric field gradients on a coarser k-mesh as a check (10 atoms, 968 k-points): 92 s on 4 vCPUs (Intel Xeon).", "r²SCAN single point (10 atoms, 432 k-points): 45 s on 4 vCPUs (AMD EPYC).", "Together these used 16 vCPU-minutes."]}}